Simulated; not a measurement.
{"formula": "Y3PdCu2", "space_group": "Cmmm", "property": "Bader charges", "method": {"name": "r²SCAN, with Bader's analysis of the density", "program": "our DFT code", "known_error": "In our tests on over 100 crystals, our DFT code's and VASP's mean charges of an element differed by 0.01 e in the median, and by about 0.3 e at most, in perchlorates, where our DFT code's match a calculation with all the electrons."}, "notes": ["A Bader charge is not an oxidation state: in a salt it's usually smaller, and in an alloy it also counts how the atoms share the space.", "Our own script averages the atoms' charges, and gives any maximum of the density on a bond between two like atoms of a non-metal or metalloid to those atoms.", "Electrons between the atoms, as in an electride, count as an atom's unless the density has a maximum there."], "values": {"mean_charges_e": {"Y": 1.56, "Pd": -1.79, "Cu": -1.44}, "mean_basin_volumes_Å3": {"Y": 16.3, "Pd": 28.1, "Cu": 24.5}}, "structure": {"cell": {"a": 4.916, "b": 14.764, "c": 3.473}, "sites": [["Y", "2a", 0, 0, 0], ["Y", "4i", 0, 0.3322, 0], ["Pd", "2c", 0.5, 0, 0.5], ["Cu", "4j", 0, 0.1665, 0.5]], "relaxed_in": "r²SCAN", "starting_structure": "a calculated one from the Alexandria database"}, "ground_state": {"method": "r²SCAN", "program": "our DFT code", "energy_above_hull_meV_per_atom": 34, "magnetic_order": "none"}, "run_times": {"this_property": ["Our DFT code, r²SCAN single point with Bader charges (6 atoms, 672 k-points): 34 s on 4 vCPUs (Intel Xeon)."]}}